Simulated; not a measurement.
{"material": "Cr on InP(110)", "family": "semiconductors under one contact", "design": {"semiconductor": "InP", "face": "(110)", "contact": "Cr"}, "name": "Cr on InP(110)", "semiconductor": "InP", "semiconductor_face": "(110)", "contact": "Cr", "contact_structure": "bcc", "contact_space_group": "Im-3m", "spin": "none, so any magnetic order is left out", "terminating_element": null, "segregated_element": null, "method": "Periodic cells of alternating semiconductor and contact, each with two interfaces and its own orientation of the contact, which takes the strain. The learned potential PET-MAD chose each cell's endings and arrangement. Our DFT code then relaxed all but the semiconductor's middle in r²SCAN (PAW, 480 eV). A barrier joins r²SCAN's Fermi level to the bulk's HSE06 band edges through the electrostatic potential in that middle, with spin–orbit coupling in the valence edge. It and the interface energy are means of the cell's two interfaces. The interface energy is against the bulk semiconductor and the strained contact, whose strain energy is the learned potential's, at the chemical potentials given, which are in the middle of any range that is left free, and against the pure element for any added atoms. That with no reservoir has each cell at the potentials that favour it least, of those that the two crystals allow. A relaxation has settled once its forces are under 0.12 eV/Å and the next step promises under 0.03 eV, or once they are under 0.35 eV/Å and two steps have gained under 0.03 eV.", "check_against_measurements": {"summary": "The calculated electron barriers were compared with 84 published values, for cleanly laid metals and a few silicides on 16 semiconductors, and their difference between two semiconductors under one contact was 0.42 eV off (root mean square), or 0.38 eV without two partly finished cases. Diamond, SiC, GaN and ZnO were then set aside, as their barriers had been 0.6 to 1.2 eV off in separate checks of changing the contact, and on the other eleven it was 0.30 eV off, against 0.58 eV for predicting none, with barriers that were 0.16 eV too low on average, and nearly 0.4 eV on ZnS, ZnTe and CdTe. The difference between two contacts on one III–V crystal was worse than predicting none, and so was that between two nitrides or other such compounds on Si or Ge. On Ge, counting a later comparison, six of the seven contacts that were calculated under 0.35 eV measure 0.49 to 0.60. The ordered alloys, InAs, GaSb, AlSb, AlP, BP, BAs, BeTe, CdSe, the polar faces of CdS, compound contacts on any of these but Si and Ge, hole barriers, interface energies and the effect of changing the face are unchecked.", "properties": {"electron barrier": {"bar": "missed, with an error in a change of 0.42 eV, against a bar of 0.40 and 1.50 for predicting no change, once two partly finished cases are counted", "least_change_taken_as_resolved": "0.45 eV"}}, "failed": {"a barrier's change between two contacts on one III–V crystal": "an error in a change of 0.22 eV, against a bar of 0.40 and 0.17 for predicting no change", "a barrier's change between two nitrides or other such compounds on Si or Ge": "an error in a change of 0.36 eV, against a bar of 0.40 and 0.26 for predicting no change"}}, "notes": ["every interface is clean and at 0 K; the search lets the outer 3 to 4 Å of each crystal mix, which for a reactive metal can take up most or all of the contact, as that may be only 11 Å thick", "the search is short and can miss the lowest arrangement, and the barriers have no image lowering or band bending", "the k-mesh is shifted to leave out the zone's centre, so states at a band's very edge aren't sampled; a negative barrier means that the Fermi level lies in the band, and its size is rough", "VASP supplied the band edges' small steps from the k-mesh to the true extrema, and the spin–orbit shift"], "caution": "Some of these results are doubtful; see the notes after them.", "electron_barrier_eV": 0.39, "hole_barrier_eV": 0.95, "hse06_band_gap_eV": 1.34, "interface_energy_J_per_m2": 1.0, "interface_energy_with_no_reservoir_J_per_m2": 1.31, "values_are": "means over the cells", "cells_without_a_result": 0, "barrier_standard_error_eV": 0.21, "barrier_standard_error_is": "from these cells' scatter", "chemical_potentials_against_the_elements_eV": {"In": -0.38, "P": -0.38, "Cr": 0.0}, "cells": [{"contact_face": "(110)", "contact_strains_percent": [-1.6, -1.6], "area_angstrom2": 49.3, "formula": "Cr59In20P25", "electron_barrier_eV": -0.03, "hole_barrier_eV": 1.37, "interface_energy_J_per_m2": 0.88, "rough_electron_barriers_at_the_semiconductors_upper_and_lower_faces_from_the_field_in_its_middle_eV": [-0.17, 0.1], "depth_of_the_deepest_atom_whose_bonding_differs_from_the_bulks_angstrom": 3.9, "k_mesh": [4, 4, 1], "largest_force_eV_per_angstrom": 0.097, "relaxation_settled": true, "thickest_mixed_layer_angstrom": 0.4, "contact_atoms": 59, "contact_atoms_over_3.6_angstrom_from_the_semiconductors": 32, "structure_from_the_learned_potential": {"lattice_angstrom": [[4.174, 5.904, 0.0], [-4.174, 5.904, 0.0], [-0.715, -2.785, 35.539]], "species": ["Cr", "Cr", "Cr", "Cr", "Cr", "Cr", "Cr", "Cr", "Cr", "P", "Cr", "Cr", "Cr", "Cr", "Cr", "Cr", "Cr", "Cr", "P", "P", "P", "In", "In", "In", "In", "P", "P", "In", "In", "P", "P", "In", "In", "P", "P", "In", "In", "P", "P", "In", "In", "P", "P", "In", "In", "P", "P", "In", "In", "P", "P", "P", "P", "In", "In", "In", "In", "P", "P", "Cr", "Cr", "Cr", "Cr", "Cr", "Cr", "P", "P", "P", "Cr", "Cr", "Cr", "Cr", "Cr", "Cr", "Cr", "Cr", "Cr", "Cr", "Cr", "Cr", "Cr", "Cr", "Cr", "Cr", "Cr", "Cr", "Cr", "Cr", "Cr", "Cr", "Cr", "Cr", "Cr", "Cr", "Cr", "Cr", "Cr", "Cr", "Cr", "Cr", "Cr", "Cr", "Cr", "Cr"], "cartesian_positions_angstrom": [[-1.387, 5.297, -13.85], [1.408, 5.298, -13.849], [1.419, 9.248, -13.823], [-1.396, 9.248, -13.824], [0.01, 11.24, -13.803], [0.011, 7.266, -13.798], [0.012, 3.336, -13.784], [-2.774, 7.277, -13.771], [2.796, 7.277, -13.771], [0.01, 9.147, -11.912], [0.009, 5.285, -11.854], [-2.827, 5.331, -11.789], [-1.378, 7.194, -11.793], [2.848, 5.332, -11.787], [1.4, 7.197, -11.792], [1.474, 3.367, -11.761], [-1.458, 3.368, -11.76], [0.012, 1.463, -11.658], [-1.353, 5.206, -10.061], [1.37, 5.204, -10.061], [0.01, 11.65, -9.939], [-2.461, 8.211, -9.404], [2.477, 8.218, -9.403], [0.003, 5.656, -7.56], [0.003, 11.78, -7.283], [-2.032, 7.267, -7.163], [2.041, 7.268, -7.166], [-2.087, 8.855, -5.218], [-2.087, 2.952, -5.218], [0.0, 10.331, -5.218], [0.0, 4.428, -5.218], [-4.174, 5.904, -3.131], [0.0, 5.904, -3.131], [-2.087, 7.38, -3.131], [2.087, 7.38, -3.131], [-2.087, 8.855, -1.044], [-2.087, 2.952, -1.044], [0.0, 10.331, -1.044], [0.0, 4.428, -1.044], [-4.174, 5.904, 1.044], [0.0, 5.904, 1.044], [-2.087, 7.38, 1.044], [2.087, 7.38, 1.044], [-2.087, 8.855, 3.131], [-2.087, 2.952, 3.131], [0.0, 10.331, 3.131], [0.0, 4.428, 3.131], [-4.174, 5.904, 5.218], [0.0, 5.904, 5.218], [-2.087, 7.38, 5.218], [2.087, 7.38, 5.218], [0.086, 4.376, 7.257], [-0.094, 10.28, 7.256], [-2.094, 3.022, 7.284], [-2.093, 8.666, 7.422], [0.357, 5.887, 9.254], [3.813, 5.885, 9.254], [-2.093, 7.269, 9.674], [2.082, 8.148, 9.746], [2.087, 6.393, 11.424], [0.718, 8.459, 11.575], [-0.727, 2.557, 11.576], [-0.764, 6.482, 11.595], [-3.415, 6.481, 11.596], [-2.092, 8.433, 11.643], [0.666, 4.469, 11.751], [-0.67, 10.371, 11.752], [-2.089, 4.517, 11.795], [2.084, 8.397, 13.564], [0.7, 6.469, 13.564], [3.47, 6.468, 13.564], [2.085, 4.505, 13.606], [-2.09, 6.476, 13.638], [0.69, 2.522, 13.634], [-0.697, 8.426, 13.635], [0.689, 10.401, 13.64], [-0.692, 4.498, 13.64], [-2.091, 4.482, 15.64], [0.691, 8.419, 15.634], [-0.698, 6.465, 15.645], [-3.484, 6.464, 15.644], [-0.7, 10.406, 15.641], [-2.091, 8.43, 15.637], [-0.698, 2.515, 15.633], [2.084, 6.472, 15.623], [0.693, 4.503, 15.64], [0.69, 10.396, 17.673], [-0.7, 8.434, 17.671], [-2.092, 6.462, 17.67], [3.473, 6.462, 17.666], [2.082, 4.496, 17.67], [0.691, 2.525, 17.669], [2.081, 8.425, 17.666], [0.69, 6.463, 17.668], [-0.701, 4.489, 17.671], [-0.702, 10.401, 19.711], [-2.093, 8.437, 19.705], [-3.484, 6.45, 19.706], [2.079, 6.45, 19.703], [0.69, 4.495, 19.696], [-0.702, 2.522, 19.709], [0.689, 8.436, 19.704], [-0.702, 6.461, 19.699], [-2.095, 4.494, 19.696]]}, "structure_relaxed_in_r2scan": {"lattice_angstrom": [[4.174, 5.904, 0.0], [-4.174, 5.904, 0.0], [-0.704, -2.782, 35.49]], "species": ["Cr", "Cr", "Cr", "Cr", "Cr", "Cr", "Cr", "Cr", "Cr", "P", "Cr", "Cr", "Cr", "Cr", "Cr", "Cr", "Cr", "Cr", "P", "P", "P", "In", "In", "In", "In", "P", "P", "In", "In", "P", "P", "In", "In", "P", "P", "In", "In", "P", "P", "In", "In", "P", "P", "In", "In", "P", "P", "In", "In", "P", "P", "P", "P", "In", "In", "In", "In", "P", "P", "Cr", "Cr", "Cr", "Cr", "Cr", "Cr", "P", "P", "P", "Cr", "Cr", "Cr", "Cr", "Cr", "Cr", "Cr", "Cr", "Cr", "Cr", "Cr", "Cr", "Cr", "Cr", "Cr", "Cr", "Cr", "Cr", "Cr", "Cr", "Cr", "Cr", "Cr", "Cr", "Cr", "Cr", "Cr", "Cr", "Cr", "Cr", "Cr", "Cr", "Cr", "Cr", "Cr", "Cr"], "cartesian_positions_angstrom": [[-1.39, 5.342, -13.845], [1.404, 5.341, -13.846], [1.422, 9.29, -13.834], [-1.409, 9.29, -13.834], [0.007, 11.243, -13.794], [0.006, 7.336, -13.78], [0.007, 3.367, -13.785], [-2.776, 7.308, -13.763], [2.789, 7.308, -13.762], [0.006, 9.198, -11.927], [0.007, 5.336, -11.883], [-2.83, 5.353, -11.79], [-1.375, 7.275, -11.787], [2.844, 5.354, -11.79], [1.389, 7.275, -11.788], [1.475, 3.394, -11.755], [-1.46, 3.393, -11.754], [0.007, 1.474, -11.68], [-1.332, 5.204, -10.07], [1.345, 5.202, -10.07], [0.006, 11.667, -9.965], [-2.53, 8.243, -9.422], [2.542, 8.244, -9.421], [0.001, 5.712, -7.546], [0.001, 11.782, -7.302], [-2.041, 7.294, -7.183], [2.043, 7.295, -7.185], [-2.087, 8.855, -5.218], [-2.087, 2.952, -5.218], [0.0, 10.331, -5.218], [0.0, 4.428, -5.218], [-4.174, 5.904, -3.131], [0.0, 5.904, -3.131], [-2.087, 7.38, -3.131], [2.087, 7.38, -3.131], [-2.087, 8.855, -1.044], [-2.087, 2.952, -1.044], [0.0, 10.331, -1.044], [0.0, 4.428, -1.044], [-4.174, 5.904, 1.044], [0.0, 5.904, 1.044], [-2.087, 7.38, 1.044], [2.087, 7.38, 1.044], [-2.087, 8.855, 3.131], [-2.087, 2.952, 3.131], [0.0, 10.331, 3.131], [0.0, 4.428, 3.131], [-4.174, 5.904, 5.218], [0.0, 5.904, 5.218], [-2.087, 7.38, 5.218], [2.087, 7.38, 5.218], [0.075, 4.387, 7.272], [-0.078, 10.292, 7.273], [-2.089, 3.006, 7.296], [-2.088, 8.679, 7.45], [0.339, 5.883, 9.274], [3.832, 5.891, 9.272], [-2.091, 7.313, 9.722], [2.083, 8.057, 9.715], [2.086, 6.404, 11.455], [0.723, 8.531, 11.573], [-0.733, 2.639, 11.57], [-0.756, 6.486, 11.586], [-3.424, 6.494, 11.589], [-2.089, 8.607, 11.609], [0.64, 4.531, 11.784], [-0.64, 10.433, 11.782], [-2.092, 4.568, 11.816], [2.086, 8.468, 13.547], [0.696, 6.494, 13.532], [3.474, 6.496, 13.523], [2.086, 4.553, 13.647], [-2.089, 6.505, 13.58], [0.695, 2.582, 13.576], [-0.698, 8.484, 13.574], [0.695, 10.438, 13.681], [-0.7, 4.538, 13.679], [-2.089, 4.528, 15.626], [0.694, 8.453, 15.623], [-0.698, 6.519, 15.622], [-3.481, 6.519, 15.622], [-0.701, 10.447, 15.619], [-2.089, 8.465, 15.611], [-0.698, 2.545, 15.615], [2.085, 6.519, 15.602], [0.696, 4.542, 15.625], [0.694, 10.437, 17.65], [-0.697, 8.476, 17.635], [-2.09, 6.502, 17.633], [3.476, 6.501, 17.637], [2.085, 4.536, 17.642], [0.694, 2.566, 17.642], [2.083, 8.463, 17.64], [0.694, 6.502, 17.639], [-0.697, 4.526, 17.645], [-0.698, 10.43, 19.681], [-2.09, 8.474, 19.661], [-3.485, 6.489, 19.673], [2.088, 6.487, 19.674], [0.698, 4.534, 19.665], [-0.698, 2.569, 19.683], [0.694, 8.474, 19.663], [-0.697, 6.503, 19.65], [-2.094, 4.534, 19.66]]}}, {"contact_face": "(100)", "contact_strains_percent": [4.3, -1.6], "area_angstrom2": 49.3, "formula": "Cr54In22P29", "electron_barrier_eV": 0.61, "hole_barrier_eV": 0.73, "interface_energy_J_per_m2": 0.94, "rough_electron_barriers_at_the_semiconductors_upper_and_lower_faces_from_the_field_in_its_middle_eV": [0.45, 0.76], "k_mesh": [4, 4, 1], "largest_force_eV_per_angstrom": 0.117, "relaxation_settled": true, "thickest_mixed_layer_angstrom": 0.0, "contact_atoms": 54, "contact_atoms_over_3.6_angstrom_from_the_semiconductors": 30, "structure_from_the_learned_potential": {"lattice_angstrom": [[0.0, 5.904, 0.0], [-8.349, 0.0, 0.0], [-3.907, -1.437, 37.688]], "species": ["Cr", "Cr", "Cr", "Cr", "Cr", "Cr", "Cr", "Cr", "Cr", "Cr", "Cr", "Cr", "Cr", "Cr", "Cr", "Cr", "Cr", "Cr", "P", "P", "P", "P", "P", "In", "In", "P", "P", "In", "In", "P", "In", "In", "P", "In", "In", "P", "P", "In", "In", "P", "P", "In", "In", "P", "P", "In", "In", "P", "P", "In", "In", "P", "P", "In", "In", "P", "P", "In", "P", "In", "P", "In", "In", "P", "P", "P", "P", "P", "P", "Cr", "Cr", "Cr", "Cr", "Cr", "Cr", "Cr", "Cr", "Cr", "Cr", "Cr", "Cr", "Cr", "Cr", "Cr", "Cr", "Cr", "Cr", "Cr", "Cr", "Cr", "Cr", "Cr", "Cr", "Cr", "Cr", "Cr", "Cr", "Cr", "Cr", "Cr", "Cr", "Cr", "Cr", "Cr", "Cr"], "cartesian_positions_angstrom": [[-0.693, 2.994, -16.83], [-3.477, 2.994, -16.828], [-0.692, 0.043, -16.821], [-3.478, 0.043, -16.819], [-6.26, 2.992, -16.783], [-6.26, 0.052, -16.782], [-2.084, 4.469, -15.44], [-7.648, 4.476, -15.42], [-4.869, 4.478, -15.418], [-4.861, 1.513, -15.396], [-2.085, 1.519, -15.406], [-7.658, 1.512, -15.397], [-0.706, 3.008, -14.052], [-3.459, 3.008, -14.049], [-3.448, 0.031, -14.017], [-0.717, 0.03, -14.022], [-6.257, 2.966, -13.912], [-6.257, 0.077, -13.889], [-4.836, 4.466, -12.938], [-7.68, 4.466, -12.939], [-2.083, 4.429, -12.903], [-7.777, 1.53, -12.884], [-4.739, 1.532, -12.883], [-2.08, 1.422, -11.809], [-6.251, 0.364, -10.738], [-8.229, 4.542, -9.558], [-4.274, 4.542, -9.558], [-2.077, 3.093, -9.472], [-6.253, 2.927, -9.225], [-2.081, 1.53, -7.371], [-0.03, 5.866, -7.354], [-4.134, 5.865, -7.354], [-6.255, 1.396, -7.201], [-2.087, 2.952, -5.218], [-6.262, 2.952, -5.218], [-4.174, 4.428, -5.218], [0.0, 4.428, -5.218], [0.0, 0.0, -3.131], [-4.174, 0.0, -3.131], [-2.087, 1.476, -3.131], [-6.262, 1.476, -3.131], [-6.262, 2.952, -1.044], [-2.087, 2.952, -1.044], [0.0, 4.428, -1.044], [-4.174, 4.428, -1.044], [-4.174, 0.0, 1.044], [0.0, 0.0, 1.044], [-6.262, 1.476, 1.044], [-2.087, 1.476, 1.044], [-2.087, 2.952, 3.131], [-6.262, 2.952, 3.131], [-4.174, 4.428, 3.131], [0.0, 4.428, 3.131], [0.0, 0.0, 5.218], [-4.174, 0.0, 5.218], [-2.087, 1.476, 5.218], [-6.262, 1.476, 5.218], [-2.174, 2.943, 7.357], [-4.241, 4.488, 7.407], [-6.398, 2.878, 7.432], [-0.059, 4.513, 7.416], [-2.987, 0.502, 8.709], [-7.347, 0.535, 8.94], [-0.42, 0.116, 11.206], [-5.988, 0.066, 11.208], [-3.196, 0.073, 11.238], [-5.993, 3.032, 11.262], [-3.191, 3.032, 11.274], [-0.417, 3.033, 11.297], [-4.595, 4.531, 12.335], [-4.599, 1.533, 12.332], [-1.804, 4.543, 12.356], [-7.375, 4.532, 12.371], [-1.807, 1.534, 12.377], [-7.367, 1.542, 12.399], [-3.203, 3.035, 13.799], [-5.983, 3.032, 13.8], [-0.418, 3.035, 13.807], [-5.985, 0.081, 13.807], [-0.416, 0.079, 13.814], [-3.202, 0.081, 13.82], [-4.596, 4.506, 15.171], [-4.596, 1.562, 15.173], [-1.814, 4.507, 15.182], [-7.38, 4.508, 15.186], [-1.814, 1.563, 15.19], [-7.379, 1.562, 15.195], [-0.424, 3.033, 16.615], [-5.989, 3.032, 16.607], [-3.206, 3.032, 16.611], [-0.424, 0.082, 16.62], [-5.989, 0.081, 16.612], [-3.206, 0.081, 16.62], [-1.816, 1.557, 18.041], [-7.383, 1.557, 18.03], [-4.597, 1.557, 18.023], [-1.816, 4.509, 18.04], [-7.383, 4.509, 18.03], [-4.597, 4.509, 18.025], [-3.206, 0.082, 19.467], [-0.427, 0.082, 19.468], [-5.991, 0.082, 19.452], [-3.206, 3.033, 19.462], [-0.427, 3.033, 19.464], [-5.99, 3.032, 19.445]]}, "structure_relaxed_in_r2scan": {"lattice_angstrom": [[0.0, 5.904, 0.0], [-8.349, 0.0, 0.0], [-3.899, -1.45, 37.611]], "species": ["Cr", "Cr", "Cr", "Cr", "Cr", "Cr", "Cr", "Cr", "Cr", "Cr", "Cr", "Cr", "Cr", "Cr", "Cr", "Cr", "Cr", "Cr", "P", "P", "P", "P", "P", "In", "In", "P", "P", "In", "In", "P", "In", "In", "P", "In", "In", "P", "P", "In", "In", "P", "P", "In", "In", "P", "P", "In", "In", "P", "P", "In", "In", "P", "P", "In", "In", "P", "P", "In", "P", "In", "P", "In", "In", "P", "P", "P", "P", "P", "P", "Cr", "Cr", "Cr", "Cr", "Cr", "Cr", "Cr", "Cr", "Cr", "Cr", "Cr", "Cr", "Cr", "Cr", "Cr", "Cr", "Cr", "Cr", "Cr", "Cr", "Cr", "Cr", "Cr", "Cr", "Cr", "Cr", "Cr", "Cr", "Cr", "Cr", "Cr", "Cr", "Cr", "Cr", "Cr", "Cr"], "cartesian_positions_angstrom": [[-0.693, 2.995, -16.835], [-3.472, 2.995, -16.835], [-0.692, 0.05, -16.829], [-3.473, 0.049, -16.829], [-6.257, 2.997, -16.798], [-6.257, 0.057, -16.786], [-2.082, 4.47, -15.455], [-7.654, 4.475, -15.395], [-4.86, 4.475, -15.394], [-4.858, 1.52, -15.403], [-2.083, 1.533, -15.411], [-7.656, 1.52, -15.401], [-0.697, 3.023, -14.076], [-3.468, 3.024, -14.076], [-3.478, 0.034, -14.05], [-0.688, 0.034, -14.051], [-6.258, 2.984, -13.95], [-6.258, 0.049, -13.889], [-4.845, 4.46, -12.853], [-7.67, 4.46, -12.854], [-2.082, 4.468, -12.954], [-7.738, 1.539, -12.875], [-4.776, 1.538, -12.875], [-2.082, 1.418, -11.845], [-6.257, 0.322, -10.728], [-8.234, 4.52, -9.555], [-4.285, 4.519, -9.554], [-2.085, 3.067, -9.502], [-6.26, 2.894, -9.26], [-2.086, 1.534, -7.378], [-0.03, 5.868, -7.353], [-4.143, 5.868, -7.353], [-6.261, 1.401, -7.202], [-2.087, 2.952, -5.218], [-6.262, 2.952, -5.218], [-4.174, 4.428, -5.218], [0.0, 4.428, -5.218], [0.0, 0.0, -3.131], [-4.174, 0.0, -3.131], [-2.087, 1.476, -3.131], [-6.262, 1.476, -3.131], [-6.262, 2.952, -1.044], [-2.087, 2.952, -1.044], [0.0, 4.428, -1.044], [-4.174, 4.428, -1.044], [-4.174, 0.0, 1.044], [0.0, 0.0, 1.044], [-6.262, 1.476, 1.044], [-2.087, 1.476, 1.044], [-2.087, 2.952, 3.131], [-6.262, 2.952, 3.131], [-4.174, 4.428, 3.131], [0.0, 4.428, 3.131], [0.0, 0.0, 5.218], [-4.174, 0.0, 5.218], [-2.087, 1.476, 5.218], [-6.262, 1.476, 5.218], [-2.142, 2.966, 7.349], [-4.216, 4.498, 7.406], [-6.36, 2.922, 7.411], [-0.031, 4.52, 7.426], [-3.083, 0.567, 8.744], [-7.408, 0.611, 8.958], [-0.44, 0.08, 11.217], [-5.96, 0.052, 11.192], [-3.2, 0.056, 11.252], [-5.989, 3.026, 11.194], [-3.195, 3.008, 11.209], [-0.41, 2.998, 11.202], [-4.588, 4.487, 12.349], [-4.597, 1.548, 12.338], [-1.799, 4.484, 12.353], [-7.38, 4.499, 12.344], [-1.806, 1.55, 12.376], [-7.366, 1.547, 12.363], [-3.197, 3.02, 13.802], [-5.982, 3.015, 13.795], [-0.417, 3.02, 13.807], [-5.983, 0.066, 13.79], [-0.417, 0.062, 13.804], [-3.199, 0.066, 13.826], [-4.591, 4.498, 15.16], [-4.589, 1.544, 15.158], [-1.807, 4.497, 15.171], [-7.37, 4.497, 15.159], [-1.806, 1.546, 15.174], [-7.374, 1.546, 15.161], [-0.415, 3.023, 16.601], [-5.981, 3.019, 16.59], [-3.198, 3.021, 16.596], [-0.417, 0.07, 16.595], [-5.98, 0.069, 16.584], [-3.197, 0.068, 16.603], [-1.806, 1.545, 17.987], [-7.373, 1.553, 17.971], [-4.589, 1.551, 17.97], [-1.806, 4.503, 17.99], [-7.373, 4.499, 17.972], [-4.589, 4.501, 17.971], [-3.191, 0.072, 19.416], [-0.422, 0.072, 19.413], [-5.981, 0.072, 19.395], [-3.195, 3.024, 19.415], [-0.417, 3.024, 19.418], [-5.982, 3.023, 19.39]]}}, {"contact_face": "(110)", "contact_strains_percent": [-1.6, -1.6], "area_angstrom2": 49.3, "formula": "Cr60In22P25", "electron_barrier_eV": 0.59, "hole_barrier_eV": 0.75, "interface_energy_J_per_m2": 1.18, "k_mesh": [4, 4, 1], "largest_force_eV_per_angstrom": 0.055, "relaxation_settled": true, "thickest_mixed_layer_angstrom": 0.3, "contact_atoms": 60, "contact_atoms_over_3.6_angstrom_from_the_semiconductors": 34, "structure_from_the_learned_potential": {"lattice_angstrom": [[4.174, 5.904, 0.0], [-4.174, 5.904, 0.0], [0.53, -2.634, 37.544]], "species": ["Cr", "Cr", "Cr", "Cr", "Cr", "Cr", "Cr", "Cr", "Cr", "P", "Cr", "Cr", "Cr", "Cr", "Cr", "Cr", "Cr", "Cr", "P", "P", "P", "In", "In", "In", "In", "P", "P", "In", "In", "P", "P", "In", "In", "P", "P", "In", "In", "P", "P", "In", "In", "P", "P", "In", "In", "P", "P", "In", "In", "P", "P", "In", "P", "P", "In", "P", "In", "In", "P", "In", "In", "P", "Cr", "Cr", "Cr", "Cr", "P", "Cr", "P", "Cr", "Cr", "Cr", "Cr", "Cr", "Cr", "Cr", "Cr", "Cr", "Cr", "Cr", "Cr", "Cr", "Cr", "Cr", "Cr", "Cr", "Cr", "Cr", "Cr", "Cr", "Cr", "Cr", "Cr", "Cr", "Cr", "Cr", "Cr", "Cr", "Cr", "Cr", "Cr", "Cr", "Cr", "Cr", "Cr", "Cr", "Cr"], "cartesian_positions_angstrom": [[-0.528, 2.985, -13.827], [1.335, 9.554, -13.814], [-1.448, 5.665, -13.814], [-1.009, 10.233, -13.815], [0.878, 4.974, -13.794], [-0.078, 7.606, -13.788], [-2.413, 8.239, -13.77], [-3.78, 6.284, -13.765], [2.247, 6.945, -13.731], [-1.021, 4.293, -11.934], [-3.324, 4.937, -11.866], [-0.576, 8.946, -11.861], [1.333, 3.683, -11.804], [1.768, 8.264, -11.751], [0.426, 6.213, -11.73], [-1.881, 6.834, -11.699], [2.786, 5.661, -11.682], [-0.119, 1.803, -11.658], [0.076, 7.716, -10.102], [-3.827, 6.062, -10.014], [1.447, 5.096, -9.917], [1.75, 2.54, -9.408], [-1.625, 3.138, -9.132], [-0.076, 5.613, -7.568], [4.127, 6.001, -7.266], [1.973, 7.309, -7.227], [-2.051, 7.322, -7.194], [-2.087, 8.855, -5.218], [-2.087, 2.952, -5.218], [0.0, 10.331, -5.218], [0.0, 4.428, -5.218], [-4.174, 5.904, -3.131], [0.0, 5.904, -3.131], [-2.087, 7.38, -3.131], [2.087, 7.38, -3.131], [-2.087, 8.855, -1.044], [-2.087, 2.952, -1.044], [0.0, 10.331, -1.044], [0.0, 4.428, -1.044], [-4.174, 5.904, 1.044], [0.0, 5.904, 1.044], [-2.087, 7.38, 1.044], [2.087, 7.38, 1.044], [-2.087, 8.855, 3.131], [-2.087, 2.952, 3.131], [0.0, 10.331, 3.131], [0.0, 4.428, 3.131], [-4.174, 5.904, 5.218], [0.0, 5.904, 5.218], [-2.087, 7.38, 5.218], [2.087, 7.38, 5.218], [2.1, 2.992, 7.25], [0.0, 10.355, 7.314], [-0.001, 4.426, 7.329], [2.082, 8.825, 7.345], [-2.129, 7.3, 9.244], [0.08, 5.954, 9.387], [-0.046, 11.667, 9.56], [2.116, 7.492, 9.547], [1.27, 9.538, 11.137], [-1.86, 8.581, 11.333], [0.199, 4.909, 11.826], [-1.474, 4.303, 13.485], [0.928, 3.635, 13.586], [2.219, 5.65, 13.612], [-0.089, 6.271, 13.645], [0.403, 11.096, 13.652], [-0.745, 8.956, 13.651], [1.494, 8.067, 13.657], [-0.372, 1.649, 13.681], [-2.248, 6.99, 13.727], [-0.942, 3.004, 15.585], [2.793, 4.319, 15.596], [0.952, 9.572, 15.598], [0.421, 4.947, 15.616], [1.436, 2.368, 15.629], [-1.874, 5.614, 15.634], [-0.432, 7.615, 15.665], [1.844, 6.889, 15.668], [-0.01, 0.42, 15.676], [-0.915, 8.908, 17.66], [-2.311, 6.94, 17.666], [-0.011, 6.27, 17.665], [0.463, 10.865, 17.66], [-1.394, 4.309, 17.662], [0.926, 3.657, 17.643], [1.402, 8.255, 17.662], [-0.46, 1.691, 17.663], [2.31, 5.619, 17.66], [-0.461, 7.592, 19.69], [-1.859, 5.62, 19.694], [0.461, 4.963, 19.694], [0.929, 9.558, 19.692], [-0.925, 3.001, 19.69], [1.396, 2.346, 19.693], [1.854, 6.931, 19.692], [-0.002, 0.374, 19.694], [2.785, 4.31, 19.692], [-0.005, 6.275, 21.729], [-1.397, 4.306, 21.738], [0.938, 3.658, 21.718], [1.391, 8.249, 21.716], [-0.459, 1.688, 21.713], [-2.319, 6.933, 21.716], [2.313, 5.619, 21.724], [0.456, 10.871, 21.735], [-0.926, 8.902, 21.739]]}, "structure_relaxed_in_r2scan": {"lattice_angstrom": [[4.174, 5.904, 0.0], [-4.174, 5.904, 0.0], [0.552, -2.635, 37.518]], "species": ["Cr", "Cr", "Cr", "Cr", "Cr", "Cr", "Cr", "Cr", "Cr", "P", "Cr", "Cr", "Cr", "Cr", "Cr", "Cr", "Cr", "Cr", "P", "P", "P", "In", "In", "In", "In", "P", "P", "In", "In", "P", "P", "In", "In", "P", "P", "In", "In", "P", "P", "In", "In", "P", "P", "In", "In", "P", "P", "In", "In", "P", "P", "In", "P", "P", "In", "P", "In", "In", "P", "In", "In", "P", "Cr", "Cr", "Cr", "Cr", "P", "Cr", "P", "Cr", "Cr", "Cr", "Cr", "Cr", "Cr", "Cr", "Cr", "Cr", "Cr", "Cr", "Cr", "Cr", "Cr", "Cr", "Cr", "Cr", "Cr", "Cr", "Cr", "Cr", "Cr", "Cr", "Cr", "Cr", "Cr", "Cr", "Cr", "Cr", "Cr", "Cr", "Cr", "Cr", "Cr", "Cr", "Cr", "Cr", "Cr"], "cartesian_positions_angstrom": [[-0.498, 2.977, -13.843], [1.366, 9.56, -13.811], [-1.436, 5.661, -13.828], [-0.991, 10.231, -13.827], [0.873, 4.963, -13.791], [-0.056, 7.602, -13.793], [-2.391, 8.225, -13.778], [-3.761, 6.282, -13.774], [2.257, 6.944, -13.754], [-1.008, 4.296, -11.947], [-3.292, 4.961, -11.874], [-0.571, 8.944, -11.882], [1.337, 3.676, -11.804], [1.812, 8.27, -11.769], [0.431, 6.19, -11.724], [-1.853, 6.844, -11.716], [2.806, 5.653, -11.755], [-0.106, 1.796, -11.64], [0.155, 7.784, -10.108], [-3.916, 6.026, -10.0], [1.497, 5.142, -9.937], [1.752, 2.527, -9.432], [-1.515, 3.111, -9.115], [-0.106, 5.6, -7.57], [4.083, 6.033, -7.231], [1.922, 7.327, -7.244], [-2.078, 7.329, -7.222], [-2.087, 8.855, -5.218], [-2.087, 2.952, -5.218], [0.0, 10.331, -5.218], [0.0, 4.428, -5.218], [-4.174, 5.904, -3.131], [0.0, 5.904, -3.131], [-2.087, 7.38, -3.131], [2.087, 7.38, -3.131], [-2.087, 8.855, -1.044], [-2.087, 2.952, -1.044], [0.0, 10.331, -1.044], [0.0, 4.428, -1.044], [-4.174, 5.904, 1.044], [0.0, 5.904, 1.044], [-2.087, 7.38, 1.044], [2.087, 7.38, 1.044], [-2.087, 8.855, 3.131], [-2.087, 2.952, 3.131], [0.0, 10.331, 3.131], [0.0, 4.428, 3.131], [-4.174, 5.904, 5.218], [0.0, 5.904, 5.218], [-2.087, 7.38, 5.218], [2.087, 7.38, 5.218], [2.09, 3.014, 7.235], [-0.005, 10.363, 7.291], [-0.029, 4.429, 7.336], [2.056, 8.804, 7.368], [-2.133, 7.328, 9.238], [0.046, 5.96, 9.4], [-0.032, 11.698, 9.541], [2.077, 7.498, 9.612], [1.118, 9.521, 11.131], [-1.984, 8.61, 11.342], [0.005, 4.806, 11.812], [-1.579, 4.219, 13.498], [0.96, 3.611, 13.54], [2.295, 5.629, 13.653], [-0.028, 6.248, 13.616], [0.427, 11.089, 13.668], [-0.65, 8.962, 13.587], [1.512, 8.009, 13.668], [-0.368, 1.655, 13.683], [-2.229, 6.965, 13.699], [-0.908, 2.975, 15.571], [2.843, 4.302, 15.577], [0.972, 9.545, 15.62], [0.454, 4.922, 15.578], [1.48, 2.34, 15.596], [-1.85, 5.592, 15.576], [-0.381, 7.595, 15.615], [1.885, 6.867, 15.665], [0.029, 0.401, 15.674], [-0.883, 8.891, 17.642], [-2.265, 6.929, 17.631], [0.021, 6.254, 17.622], [0.505, 10.854, 17.647], [-1.352, 4.292, 17.641], [0.966, 3.644, 17.617], [1.436, 8.234, 17.655], [-0.417, 1.679, 17.638], [2.343, 5.6, 17.641], [-0.425, 7.58, 19.666], [-1.816, 5.61, 19.67], [0.499, 4.95, 19.67], [0.969, 9.547, 19.669], [-0.888, 2.994, 19.666], [1.436, 2.332, 19.659], [1.889, 6.919, 19.665], [0.037, 0.364, 19.66], [2.821, 4.298, 19.666], [0.041, 6.266, 21.71], [-1.353, 4.301, 21.704], [0.974, 3.646, 21.692], [1.432, 8.24, 21.689], [-0.419, 1.677, 21.675], [-2.283, 6.92, 21.683], [2.353, 5.605, 21.692], [0.494, 10.86, 21.699], [-0.887, 8.887, 21.706]]}}], "notes_on_the_results": {"notes": ["in cells 1, 2 and 3 the two interfaces together are rich in the semiconductor's anions, as the search could choose among a face's endings and add atoms; a real contact with fewer to draw on could have another barrier", "at electron barriers under 0.09 eV the Fermi level is inside r²SCAN's own conduction band, whose electrons may hold the barrier up", "the search could add or remove atoms at the chemical potentials given, as if from a reservoir, and the interface energy includes what that gained; had the two crystals been their only source, with pure elements left over, the same cells would give 1.31 J/m², or less if those elements reacted in turn"]}, "run_times": ["structure search with the learned potential PET-MAD, 4 runs (101 to 107 atoms): 528 to 591 s each on 16 vCPUs (AMD EPYC, Intel Xeon).", "r²SCAN relaxation in our DFT code, 3 runs (104 to 107 atoms): 113 to 364 s each on 16 vCPUs (AMD EPYC, Intel Xeon).", "r²SCAN single point in our DFT code (104 atoms): 377 s on 16 vCPUs (AMD EPYC).", "r²SCAN single point in our DFT code, 2 runs (105 to 107 atoms): 100 to 218 s each on 16 vCPUs (AMD EPYC, Intel Xeon)."]}